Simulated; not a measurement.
{"formula": "Pd8Bi2As", "space_group": "P4/mmm", "property": "relaxed structure and formation energy", "method": {"name": "r²SCAN", "program": "dft", "known_error": "On compounds other than oxides and halides in our tests, it missed measured formation enthalpies by 0.06 eV per atom and volumes by 1.6% on average. Its competing phases and elements may have used any of our builds. Put on one zero, their energies agreed within 0.13 meV per atom in nine of ten, but about one magnetic run in fifty ended in another state."}, "notes": ["A learned potential took the relaxation's first steps, and DFT finished it. No distortion of lower symmetry was looked for, except any that an order of spins or orbitals brings, so the crystal may be unstable against one.", "The hull is built from a list of measured and predicted phases of these elements, in the same method. Most of those were relaxed by a learned potential and then loosely by DFT, which in a few left the potential's cell as it was.", "In our tests the cohesive energies of 22 transition metals missed by 0.4 eV per atom on average, and a compound carries its elements' errors in proportion.", "Without spin–orbit coupling, which lowers free atoms of Tl, Pb, Bi and Po, the cohesive energy is too high.", "The states at the Fermi level are averaged over about 0.1 eV.", "A label such as Pd1 counts that element's sites, in the structure's order.", "The formation energy is relative to fcc Pd (ferromagnetic in r²SCAN, unlike the real metal; the moments lower that metal by about 10 meV per Pd atom), rhombohedral Bi and black As (not its usual form).", "Our list of phases has no other structure of this formula, so none was compared."], "structure": {"cell": {"a": 4.094, "c": 11.227}, "sites": [["Pd", "2e", 0, 0.5, 0.5], ["Pd", "2g", 0, 0, 0.3198], ["Pd", "4i", 0, 0.5, 0.1294], ["Bi", "2h", 0.5, 0.5, 0.3162], ["As", "1a", 0, 0, 0]], "relaxed_in": "r²SCAN", "before_relaxation": {"source": "a guess, made by putting other elements into another crystal's structure, and relaxing or resizing it with learned potentials", "space_group": "P4/mmm", "cell": {"a": 4.079, "c": 11.329}, "sites": [["Pd", "2e", 0, 0.5, 0.5], ["Pd", "2g", 0, 0, 0.3173], ["Pd", "4i", 0, 0.5, 0.13], ["Bi", "2h", 0.5, 0.5, 0.3163], ["As", "1a", 0, 0, 0]]}}, "values": {"formation_energy_eV_per_atom": -0.291, "energy_above_hull_meV_per_atom": 6, "cohesive_energy_eV_per_atom": 3.95, "band_gap_eV": 0.0, "states_at_fermi_level_per_eV_per_atom": 0.6, "unenhanced_sommerfeld_coefficient_mJ_per_K2_per_mol_of_atoms": 1.42, "density_g_per_cm3": 11.86, "volume_Å3_per_atom": 17.11, "magnetic_order": "none", "formation_energy_with_spin_orbit_eV_per_atom": -0.251, "band_gap_with_spin_orbit_eV": 0.0, "states_at_fermi_level_with_spin_orbit_per_eV_per_atom": 0.57, "dimensions_of_bonding": 3, "is_polar": false, "nearest_neighbours_Å": {"Pd–As": 2.51, "Pd–Pd": 2.88, "Pd–Bi": 2.9}, "neighbours": {"Pd1": "8 Pd (4 at 2.88 and 4 at 2.89 Å) and 4 Bi at 2.91 Å [cuboctahedron]", "Pd2": "8 Pd (4 at 2.88 and 4 at 2.96 Å) and 4 Bi at 2.90 Å [cuboctahedron]", "Pd3": "2 As at 2.51 Å (109° apart), 7 Pd (4 at 2.89, 1 at 2.91 and 2 at 2.96 Å) and 2 Bi at 2.93 Å", "Bi": "12 Pd (4 at 2.90, 4 at 2.91 and 4 at 2.93 Å) [cuboctahedron]", "As": "8 Pd at 2.51 Å [AsPd₈ cube]"}, "lowest_mixture_of_other_formulas": [{"formula": "Pd8BiAs2", "space_group": "P-1", "share_of_atoms": 0.5, "formation_energy_eV_per_atom": -0.344, "structure_is_from": "Alexandria"}, {"formula": "Pd5Bi2", "space_group": "C2/m", "share_of_atoms": 0.318, "formation_energy_eV_per_atom": -0.256, "structure_is_from": "the Materials Project"}, {"formula": "Pd3Bi", "space_group": "Pmma", "share_of_atoms": 0.182, "formation_energy_eV_per_atom": -0.239, "structure_is_from": "the Materials Project"}], "energy_above_that_mixture_meV_per_atom": 6}, "notes_on_the_results": {"notes": ["The values with spin–orbit coupling rest on a further run, with no atom moved. All the others leave it out. In our tests on four compounds of Pb, formation energies lay 0.12 eV per atom below measured enthalpies on average without the coupling, and 0.03 below with it. The coupling's change in the states at the Fermi level is only rough, above all near a band's edge, since its tetrahedra aren't corrected for the bands' curvature.", "The relaxed crystal is itself among the listed phases, one built by analogy with a form of Pt₈In₂As.", "No lower state came from starting with parallel spins."]}, "run_times": {"relaxation_and_ground_state": ["The learned potential PET-MAD, first guess at the structure, which DFT may not use (11 atoms): 14 s on 4 vCPUs (AMD EPYC).", "r²SCAN single point, 5 runs (11 atoms): from 9 s (196 k-points, light settings) to 24 s (432 k-points) on 4 vCPUs (AMD EPYC), summing to 87 s.", "r²SCAN relaxation (11 atoms, 196 k-points, 6 steps): 13 s on 16 vCPUs (AMD EPYC).", "r²SCAN single point with band energies (11 atoms, 256 k-points, bands at 115 k-points): 13 s on 16 vCPUs (AMD EPYC).", "r²SCAN single point with density of states (11 atoms, 147 k-points, 1,176-point k-mesh for the density of states): 11 s on 16 vCPUs (AMD EPYC).", "r²SCAN+SOC single point with density of states (11 atoms, 147 k-points, 1,176-point k-mesh for the density of states): 34 s on 16 vCPUs (AMD EPYC).", "Together these used 26 vCPU-minutes."]}}